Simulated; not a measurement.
{"formula": "NiPt12Cu3", "space_group": "P4/mmm", "property": "magnetic moments under pressure", "method": {"name": "r²SCAN, from cells of slightly less and more volume with the shape and atoms relaxed, at 0 K", "program": "dft", "known_error": "In our tests of r²SCAN on three strongly magnetic metals, the net moment's fall with pressure was within 12% of the measured one in two of them, but three times too small in YFe₂, and in 29 crystals whose d ln m/d ln V was 1 or more, another meta-GGA found no magnetic order in half, and typically differed by a factor of two in the rest."}, "notes": ["The values leave out spin–orbit coupling.", "The remaining notes are on the crystal's structure and ground state.", "r²SCAN can give a metal moments that are too large, or that the real one lacks, and can choose the wrong order."], "caution": "Some of these results are doubtful; see the notes after them.", "structure": {"cell": {"a": 3.861, "c": 15.448}, "sites": [["Ni", "1a", 0, 0, 0], ["Pt", "1c", 0.5, 0.5, 0], ["Pt", "1d", 0.5, 0.5, 0.5], ["Pt", "2h", 0.5, 0.5, 0.2496], ["Pt", "4i", 0, 0.5, 0.1238], ["Pt", "4i", 0, 0.5, 0.3747], ["Cu", "1b", 0, 0, 0.5], ["Cu", "2g", 0, 0, 0.2495]], "relaxed_in": "r²SCAN", "starting_structure": "a calculated one from the Alexandria database"}, "values": {"log_moment_slope_with_log_volume": 1.06, "hydrostatic_bulk_modulus_GPa": 247}, "ground_state": {"method": "r²SCAN", "program": "dft", "energy_above_hull_meV_per_atom": 5, "magnetic_order": "antiferromagnetic"}, "notes_on_the_results": {"notes": ["With 2% less and more volume (steps of 0.02 in ln V), and the shape and atoms relaxed, in the same magnetic order, the pressure changes by +5.20 and −4.67 GPa, which is a bulk modulus of 247 GPa. Each 1% of volume changes a by 0.33% and c by 0.34%.", "The integral of the spin density's size, which is 0.09 μB per atom, changes by −2.21% when squeezed and by +2.01% when stretched, so d ln m/d ln V is 1.06.", "Its elastic constants didn't settle whether the structure is mechanically stable, and these results are for it with its symmetry kept."]}, "run_times": {"this_property": ["r²SCAN relaxation in a fixed cell, 7 runs (32 atoms, 243 k-points, spin-polarised): from 41 s (1 step) to 2.8 min (3 steps) on 16 vCPUs, summing to 12 min."]}}